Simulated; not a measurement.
{"material": "amorphous SiO₂/largely crystalline HfO₂ with an oxide layer of 75% V and 25% Ca", "family": "dipole layers between amorphous silica and largely crystalline hafnia", "design": {"dopant": "Ca", "codopant": "V", "share": 75}, "added_cations_1e14_per_cm2": {"Ca": 1.81, "V": 5.44}, "method": "Learned potentials made this structure. NEP89 quenched the two films, and PET-MAD relaxed them, and then, with every mass set to 25 u, melted the middle of the stack at 5000 K, held it at 3200 K for 4.5 ps, cooled it to 1400 K in 9 ps and then to 100 K, and relaxed it. r²SCAN at 500 eV (PAW, Γ point, dipole correction) then relaxed it for up to 12 steps, towards 0.12 eV/Å. Atoms tagged 0 stayed where the potentials put them, and those tagged 2 moved as one body. The undoped stacks' and crystalline oxides' values were calculated beforehand in the DFT code, with the same PAW files. A threshold shift is the vacuum step of a blank, which is the same stack with a layer of HfO₂, less this stack's.", "check_against_measurements": "This method missed its check: for six elements, differences between mean shifts were 0.32 V off, where 0.25 was allowed and predicting no change gives 0.44. That supports a large change's direction, and not its size. The other quantities are unchecked. No measured shift was compared for Ca. No measured shift was compared for V.", "limits": "There is no silicon channel, gate metal or fixed charge, and the layer was put at the interface by hand. The potentials have no explicit long-range electrostatics. PET-MAD's energies favour large dipoles more than r²SCAN's do, so it probably exaggerates differences between layers. The slab's free faces can set its gap. The melt's height is fixed by an assumed volume for each oxide, which the added thickness mostly repeats.", "note": "This is one small glass. Its step scatters from glass to glass by 0.6 to 1.2 V, depending on the layer, so only the mean of many is a prediction. A state's shares are as the DFT code divides it among the atoms, and another division would give other shares.", "zero_of_the_shifts": "The blank only adds HfO₂ to HfO₂, which should shift nothing, yet its vacuum step lies 0.26 ± 0.05 V from that of the stack with no layer, for an unknown cause. So the zero of these shifts is unsure by about that much, and those from the blank were mostly more negative than the measured ones.", "threshold_shift_of_all_cells_V": {"mean": -0.392, "standard_error": 0.072, "cells": 125, "mean_from_the_stack_with_no_layer": -0.116}, "r2SCAN": {"vacuum_step_hafnia_less_silica_eV": -1.705, "slab_gap_eV": 1.596, "highest_filled_state_shares": {"O": 0.94, "Si": 0.04, "Hf": 0.0, "Ca": 0.02, "V": 0.0}, "lowest_empty_state_shares": {"O": 0.25, "Si": 0.01, "Hf": 0.0, "Ca": 0.0, "V": 0.73}, "threshold_shift_V": 0.56, "largest_force_left_eV_per_angstrom": 0.103, "dopants": {"Ca": {"effective_coordination_number": 4.29, "oxygen_bond_angstrom": 2.369, "share_of_its_oxygens_on_Si": 0.56, "share_of_its_oxygens_on_Hf": 0.22}, "V": {"effective_coordination_number": 3.86, "oxygen_bond_angstrom": 1.726, "share_of_its_oxygens_on_Si": 0.23, "share_of_its_oxygens_on_Hf": 0.45}}, "Si_O_Si_bridges": 43, "oxygens_on_one_Si": 10, "O_O_bonds": 0}, "structure_from_the_learned_potentials": {"cell_angstrom": [10.5, 10.5, 30.0], "elements": "O O O O O O O O O Si O O Si Si O Si Si Si O O O O O O O Si O O O O O Si O O O O O O O O O O Si Si Si O Si O O O Si O O O Si Si O O Si Si Si O Si O Si Si O O Si O Si Si O Hf O O Hf Hf Hf O O Hf Hf O O O O Hf O O O O Hf Hf Hf Hf Hf O O O O Hf Hf O O O Hf O Hf O O O Hf Hf O O Hf O O Hf O Hf O O O Hf Hf O O O O O O Hf O O O O O O O O O O O O O Ca V O O O Ca O V O O O O O O O O V V O V O V", "tags": "0110111011010100010100100010011100100001110011011111110100010000010011112111221212211112112211111122211222221222112122222212122111112212221211111111111111111111111111111", "positions_angstrom": [[2.528, 2.356, 8.034], [3.869, 9.134, 9.18], [10.123, 0.116, 10.993], [9.384, 2.866, 5.761], [2.342, 0.546, 11.804], [3.617, 4.858, 14.197], [0.138, 9.564, 13.79], [5.701, 1.542, 8.419], [4.043, 2.034, 10.412], [2.465, 8.576, 9.79], [9.777, 0.232, 6.031], [2.439, 8.018, 11.268], [1.121, 2.605, 8.808], [0.839, 1.102, 11.458], [4.651, 5.591, 5.491], [5.046, 5.304, 8.646], [5.757, 1.38, 6.806], [10.37, 9.523, 9.816], [10.267, 6.33, 7.847], [7.16, 1.744, 13.645], [6.161, 8.542, 8.149], [0.676, 4.146, 8.651], [6.933, 7.671, 13.179], [8.3, 8.687, 6.479], [2.06, 7.514, 8.632], [2.782, 2.344, 6.415], [4.853, 0.949, 12.641], [6.246, 7.569, 5.706], [6.214, 5.723, 7.614], [10.27, 8.01, 10.46], [1.415, 9.802, 9.461], [9.181, 6.916, 10.939], [2.756, 3.814, 5.727], [6.211, 10.37, 6.332], [6.58, 1.944, 10.945], [10.495, 1.789, 7.966], [9.468, 9.701, 8.485], [2.093, 6.323, 6.322], [4.251, 1.66, 6.193], [5.539, 8.662, 10.929], [1.052, 2.263, 10.363], [7.808, 7.738, 10.767], [6.706, 8.83, 6.652], [8.045, 3.649, 6.348], [6.862, 8.569, 11.804], [3.667, 1.967, 16.888], [3.29, 5.213, 6.31], [8.766, 7.502, 15.159], [0.358, 1.722, 12.88], [4.85, 6.632, 9.533], [3.566, 1.619, 11.901], [5.546, 4.002, 9.499], [7.192, 10.109, 12.192], [9.312, 6.674, 12.599], [1.117, 7.121, 7.361], [6.453, 1.065, 12.329], [1.428, 1.684, 5.766], [7.371, 4.934, 5.519], [9.78, 4.975, 8.613], [2.321, 3.981, 13.67], [6.162, 5.963, 6.008], [6.855, 2.518, 6.371], [9.676, 9.382, 6.914], [8.59, 4.231, 7.787], [10.389, 1.69, 6.335], [5.172, 8.229, 9.402], [3.717, 4.89, 7.84], [0.492, 8.458, 6.669], [8.662, 8.662, 16.337], [9.268, 5.53, 10.093], [5.487, 2.397, 9.786], [8.165, 6.82, 13.812], [3.564, 9.165, 24.509], [3.594, 4.472, 19.078], [0.133, 2.893, 20.463], [2.266, 0.238, 19.004], [1.815, 2.764, 24.078], [1.816, 8.013, 24.076], [10.497, 4.283, 18.918], [7.067, 6.724, 24.445], [8.767, 0.046, 19.016], [3.564, 5.349, 22.978], [5.316, 8.012, 24.077], [5.635, 3.499, 15.727], [8.718, 3.119, 18.882], [3.631, 2.896, 20.539], [5.324, 5.762, 18.929], [0.069, 0.1, 22.978], [10.377, 8.151, 20.064], [1.719, 5.565, 18.987], [0.063, 3.915, 24.502], [5.314, 9.48, 22.689], [1.853, 1.765, 20.344], [5.391, 1.822, 20.315], [5.312, 7.042, 20.402], [0.283, 9.872, 18.689], [7.108, 4.39, 19.167], [7.131, 8.115, 20.262], [0.066, 6.726, 24.445], [3.567, 1.475, 24.451], [1.816, 4.229, 22.687], [6.951, 9.688, 18.967], [1.533, 2.332, 16.804], [8.818, 9.484, 22.685], [1.818, 1.502, 22.497], [8.819, 6.754, 22.491], [8.815, 2.762, 24.071], [0.066, 9.167, 24.503], [8.871, 1.675, 20.312], [7.063, 3.913, 24.498], [5.312, 1.501, 22.491], [7.067, 1.474, 24.442], [8.845, 6.938, 20.426], [1.642, 6.955, 20.37], [5.315, 6.752, 22.493], [5.384, 3.258, 18.648], [5.314, 2.763, 24.072], [8.815, 4.232, 22.684], [8.821, 1.504, 22.489], [0.065, 5.348, 22.976], [1.818, 6.751, 22.493], [7.066, 0.097, 22.976], [10.076, 8.912, 17.048], [3.566, 3.916, 24.504], [2.072, 8.418, 18.889], [7.065, 5.349, 22.976], [3.566, 0.098, 22.982], [0.036, 5.673, 20.9], [3.42, 8.189, 20.918], [7.345, 4.897, 17.066], [3.566, 5.684, 20.79], [0.178, 0.382, 20.737], [1.818, 9.477, 22.685], [8.817, 8.015, 24.073], [7.042, 2.905, 20.646], [3.565, 6.724, 24.448], [0.066, 1.474, 24.448], [5.313, 4.23, 22.682], [3.76, 0.276, 20.829], [7.066, 9.165, 24.502], [6.939, 0.351, 20.788], [5.702, 0.792, 18.444], [7.028, 5.641, 20.849], [5.65, 0.753, 15.696], [1.167, 5.017, 13.235], [8.88, 5.658, 18.929], [3.011, 2.956, 12.619], [10.068, 4.05, 14.737], [6.527, 4.916, 15.662], [1.992, 3.078, 18.689], [8.094, 9.964, 15.469], [5.445, 6.28, 15.701], [1.448, 7.39, 13.08], [9.477, 1.608, 15.044], [5.319, 1.84, 16.88], [1.555, 0.652, 15.387], [4.924, 8.778, 19.035], [3.358, 4.945, 17.015], [2.65, 7.077, 15.319], [1.682, 3.198, 14.936], [0.166, 3.876, 16.964], [7.519, 8.482, 17.462], [0.313, 1.143, 17.789], [3.684, 5.85, 15.622], [0.302, 0.604, 14.302], [7.517, 2.038, 16.606], [7.741, 1.142, 15.256], [7.779, 5.282, 14.302], [3.395, 9.368, 19.639]]}, "structure_after_r2SCAN": {"cell_angstrom": [10.5, 10.5, 30.0], "elements": "O O O O O O O O O Si O O Si Si O Si Si Si O O O O O O O Si O O O O O Si O O O O O O O O O O Si Si Si O Si O O O Si O O O Si Si O O Si Si Si O Si O Si Si O O Si O Si Si O Hf O O Hf Hf Hf O O Hf Hf O O O O Hf O O O O Hf Hf Hf Hf Hf O O O O Hf Hf O O O Hf O Hf O O O Hf Hf O O Hf O O Hf O Hf O O O Hf Hf O O O O O O Hf O O O O O O O O O O O O O Ca V O O O Ca O V O O O O O O O O V V O V O V", "tags": "0110111011010100010100100010011100100001110011011111110100010000010011112111221212211112112211111122211222221222112122222212122111112212221211111111111111111111111111111", "positions_angstrom": [[2.528, 2.356, 8.034], [3.888, 9.155, 9.101], [10.153, 0.111, 10.978], [9.384, 2.866, 5.761], [2.364, 0.565, 11.808], [3.615, 5.044, 13.909], [0.234, 9.55, 13.705], [5.701, 1.542, 8.419], [4.056, 1.991, 10.347], [2.489, 8.623, 9.728], [9.777, 0.232, 6.031], [2.511, 8.113, 11.214], [1.121, 2.605, 8.808], [0.86, 1.101, 11.447], [4.651, 5.591, 5.491], [5.046, 5.304, 8.646], [5.757, 1.38, 6.806], [10.407, 9.546, 9.783], [10.267, 6.33, 7.847], [7.232, 1.876, 13.512], [6.161, 8.542, 8.149], [0.676, 4.146, 8.651], [6.987, 7.77, 13.088], [8.3, 8.687, 6.479], [2.06, 7.514, 8.632], [2.782, 2.344, 6.415], [4.892, 1.011, 12.602], [6.246, 7.569, 5.706], [6.214, 5.723, 7.614], [10.348, 8.023, 10.398], [1.44, 9.851, 9.401], [9.214, 6.977, 10.859], [2.756, 3.814, 5.727], [6.211, 10.37, 6.332], [6.611, 2.017, 10.886], [10.495, 1.789, 7.966], [9.468, 9.701, 8.485], [2.093, 6.323, 6.322], [4.251, 1.66, 6.193], [5.545, 8.691, 10.895], [1.053, 2.27, 10.363], [7.869, 7.846, 10.682], [6.706, 8.83, 6.652], [8.045, 3.649, 6.348], [6.9, 8.656, 11.715], [3.701, 2.168, 16.621], [3.29, 5.213, 6.31], [8.815, 7.559, 15.044], [0.36, 1.72, 12.865], [4.848, 6.638, 9.534], [3.592, 1.634, 11.844], [5.539, 4.018, 9.504], [7.222, 10.196, 12.095], [9.373, 6.772, 12.51], [1.117, 7.121, 7.361], [6.479, 1.139, 12.251], [1.428, 1.684, 5.766], [7.371, 4.934, 5.519], [9.78, 4.975, 8.613], [2.353, 4.093, 13.442], [6.162, 5.963, 6.008], [6.855, 2.518, 6.371], [9.676, 9.382, 6.914], [8.59, 4.231, 7.787], [10.389, 1.69, 6.335], [5.166, 8.233, 9.382], [3.717, 4.89, 7.84], [0.492, 8.458, 6.669], [8.7, 8.797, 16.128], [9.26, 5.554, 10.078], [5.488, 2.416, 9.752], [8.216, 6.911, 13.689], [3.61, 9.442, 24.168], [3.638, 4.718, 18.771], [0.179, 3.156, 20.158], [2.332, 0.491, 18.636], [1.86, 3.041, 23.738], [1.861, 8.29, 23.736], [10.533, 4.535, 18.596], [7.112, 7.001, 24.104], [8.804, 0.253, 18.728], [3.61, 5.626, 22.638], [5.361, 8.289, 23.736], [5.652, 3.615, 15.409], [8.768, 3.367, 18.567], [3.674, 3.156, 20.229], [5.366, 5.996, 18.604], [0.114, 0.376, 22.637], [10.405, 8.407, 19.711], [1.768, 5.832, 18.652], [0.108, 4.191, 24.162], [5.359, 9.756, 22.348], [1.887, 2.013, 20.008], [5.427, 2.08, 20.003], [5.349, 7.293, 20.068], [0.337, 10.108, 18.397], [7.15, 4.622, 18.855], [7.152, 8.386, 20.018], [0.111, 7.002, 24.104], [3.612, 1.751, 24.11], [1.861, 4.505, 22.346], [6.992, 9.921, 18.709], [1.578, 2.522, 16.58], [8.863, 9.76, 22.344], [1.863, 1.779, 22.156], [8.864, 7.031, 22.15], [8.86, 3.039, 23.731], [0.112, 9.443, 24.162], [8.938, 1.926, 19.967], [7.108, 4.19, 24.157], [5.357, 1.777, 22.15], [7.112, 1.75, 24.101], [8.87, 7.194, 20.081], [1.683, 7.217, 20.029], [5.36, 7.028, 22.153], [5.428, 3.475, 18.321], [5.359, 3.04, 23.731], [8.86, 4.508, 22.343], [8.866, 1.78, 22.148], [0.11, 5.625, 22.636], [1.863, 7.027, 22.153], [7.111, 0.374, 22.635], [10.142, 9.21, 16.707], [3.611, 4.192, 24.164], [2.118, 8.673, 18.56], [7.11, 5.625, 22.636], [3.611, 0.374, 22.642], [0.072, 5.948, 20.556], [3.465, 8.459, 20.589], [7.369, 5.027, 16.767], [3.602, 5.955, 20.456], [0.236, 0.627, 20.419], [1.864, 9.754, 22.344], [8.862, 8.292, 23.732], [7.088, 3.156, 20.322], [3.61, 7.0, 24.108], [0.111, 1.75, 24.108], [5.358, 4.506, 22.342], [3.787, 0.526, 20.489], [7.111, 9.441, 24.161], [6.98, 0.61, 20.47], [5.68, 0.98, 18.187], [7.076, 5.903, 20.509], [5.676, 0.875, 15.472], [1.16, 5.071, 12.99], [8.918, 5.906, 18.59], [3.059, 3.024, 12.462], [10.084, 4.073, 14.431], [6.545, 5.025, 15.372], [2.045, 3.349, 18.398], [8.032, 10.033, 15.24], [5.512, 6.43, 15.382], [1.504, 7.463, 12.974], [9.493, 1.624, 14.981], [5.349, 2.007, 16.626], [1.58, 0.731, 15.326], [4.967, 8.984, 18.694], [3.395, 5.141, 16.702], [2.737, 7.298, 15.057], [1.743, 3.304, 14.71], [0.209, 4.084, 16.655], [7.646, 8.592, 17.325], [0.304, 1.474, 17.682], [3.745, 6.043, 15.325], [0.318, 0.581, 14.266], [7.49, 2.147, 16.463], [7.747, 1.24, 15.113], [7.828, 5.35, 14.067], [3.45, 9.622, 19.292]]}, "run_times": ["melt and quench of 2 cells with the learned potential PET-MAD, 64 runs (169 atoms): 3,159 to 12,857 s each on 4 vCPUs (AMD EPYC, Intel Xeon).", "r²SCAN relaxation, 128 runs (169 atoms): 112 to 1,063 s each on 16 vCPUs (AMD EPYC, Intel Xeon).", "HSE06 single point, 4 runs (169 atoms): 953 to 1,256 s each on 16 vCPUs (AMD EPYC, Intel Xeon)."]}